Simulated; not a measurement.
{"formula": "CrTiF6", "space_group": "P-1", "property": "Bader charges", "method": {"name": "r²SCAN+U (U = 1 eV on Cr and 1.4 eV on Ti), with Bader's analysis of the density", "program": "our DFT code", "known_error": "In our tests on over 100 crystals, our DFT code's and VASP's mean charges of an element differed by 0.01 e in the median, and by about 0.3 e at most, in perchlorates, where our DFT code's match a calculation with all the electrons."}, "notes": ["A Bader charge is not an oxidation state: in a salt it's usually smaller, and in an alloy it also counts how the atoms share the space.", "Our own script averages the atoms' charges, and gives any maximum of the density on a bond between two like atoms of a non-metal or metalloid to those atoms.", "The remaining notes are on the crystal's structure and ground state.", "In our tests on five chlorides and bromides, the gap in r²SCAN with a U was up to 1.5 eV too narrow. We have tested no fluoride, whose gap may be several eV too narrow.", "r²SCAN+U can choose the wrong magnetic order, or give one to a crystal that really has none.", "With a U, an order of the d orbitals can distort a crystal far more than it really does."], "structure": {"cell": {"a": 4.994, "b": 5.044, "c": 5.373, "alpha": 90.02, "beta": 117.6, "gamma": 119.23}, "sites": [["Cr", "1a", 0, 0, 0], ["Ti", "1g", 0, 0.5, 0.5], ["F", "2i", 0.1145, 0.873, 0.7461], ["F", "2i", 0.125, 0.7521, 0.241], ["F", "2i", 0.4903, 0.3572, 0.2376]], "relaxed_in": "r²SCAN+U (U = 1 eV on Cr and 1.4 eV on Ti)", "starting_structure": "a calculated one from the Open Quantum Materials Database"}, "values": {"mean_charges_e": {"Cr": 2.1, "Ti": 2.26, "F": -0.73}, "mean_basin_volumes_Å3": {"Cr": 7.5, "Ti": 8.0, "F": 14.1}}, "ground_state": {"method": "r²SCAN+U", "program": "our DFT code", "energy_above_hull_meV_per_atom": 0, "magnetic_order": "antiferromagnetic"}, "notes_on_the_results": {"notes": ["The remaining notes are on the crystal's structure and ground state.", "The crystal's relaxation began in space group R-3 with 8 atoms in the primitive cell, and didn't keep that symmetry."]}, "run_times": {"this_property": ["Our DFT code, r²SCAN+U single point with Bader charges (16 atoms, 192 k-points, spin-polarised): 26 s on 16 vCPUs (AMD EPYC)."]}}